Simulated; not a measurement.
{"formula": "C3H10Br3HgN", "space_group": "P2_1/c", "property": "relaxed structure and formation energy", "method": {"name": "r²SCAN+rVV10", "program": "dft", "known_error": "On molecular and organic crystals with hydrogen in our tests, none with a Hubbard U, it put 14 formation energies 0.1 eV per atom below their measured enthalpies, and made volumes 5% too small, on average. Its competing phases and elements may have used any of our builds. Put on one zero, their energies agreed within 0.13 meV per atom in nine of ten, but about one magnetic run in fifty ended in another state."}, "notes": ["The values with spin–orbit coupling rest on a further run, with no atom moved. All the others leave it out.", "The hull is built from a list of measured and predicted phases of these elements, in the same method. Most of those were relaxed by a learned potential and then loosely by DFT, which in a few left the potential's cell as it was.", "The formation energy leaves out zero-point energy, which matters with so much hydrogen, and in our tests those of compounds rich in N–H bonds lay 0.06 to 0.19 eV per atom below their measured enthalpies.", "The cohesive energy is relative to free atoms, and not to free molecules.", "An organic compound can lie far above the hull and still keep, since its bonds change only over high barriers.", "The groups are judged by their atoms' distances, and leave out bonds to metals.", "A label such as H1 counts that element's sites, in the structure's order.", "Our list of phases has no other structure of this formula, so none was compared.", "In a crystal of molecules, the gap in r²SCAN+rVV10 was typically 35 to 45% narrower than by G₀W₀ in our tests."], "structure": {"cell": {"a": 8.563, "b": 14.456, "c": 7.96, "beta": 88.33}, "sites": [["N", "4e", 0.2325, 0.0462, 0.2325], ["H", "4e", 0.0702, 0.1125, 0.396], ["H", "4e", 0.1457, 0.1661, 0.1175], ["H", "4e", 0.1482, 0.0072, 0.1757], ["H", "4e", 0.1468, 0.0057, 0.472], ["H", "4e", 0.2654, 0.1072, 0.4684], ["H", "4e", 0.3056, 0.1122, 0.0075], ["H", "4e", 0.3382, 0.1759, 0.1956], ["H", "4e", 0.3554, 0.5704, 0.8181], ["H", "4e", 0.4075, 0.5331, 0.6105], ["H", "4e", 0.47, 0.0322, 0.2875], ["Hg", "4e", 0.2283, 0.7105, 0.382], ["C", "4e", 0.1738, 0.0696, 0.4052], ["C", "4e", 0.2574, 0.1315, 0.1303], ["C", "4e", 0.3773, 0.5106, 0.7378], ["Br", "4e", 0.0376, 0.676, 0.7382], ["Br", "4e", 0.175, 0.5383, 0.3304], ["Br", "4e", 0.4449, 0.7205, 0.0638]], "relaxed_in": "r²SCAN+rVV10", "before_relaxation": {"source": "a calculated one from the Materials Project", "space_group": "P2_1/c", "cell": {"a": 9.077, "b": 14.924, "c": 8.317, "beta": 91.21}, "sites": [["N", "4e", 0.237, 0.0491, 0.2454], ["H", "4e", 0.0792, 0.1097, 0.3952], ["H", "4e", 0.1455, 0.1637, 0.1298], ["H", "4e", 0.1576, 0.0069, 0.1952], ["H", "4e", 0.1756, 0.0162, 0.4835], ["H", "4e", 0.268, 0.1219, 0.4614], ["H", "4e", 0.2837, 0.1059, 0.0185], ["H", "4e", 0.3364, 0.1731, 0.1899], ["H", "4e", 0.3614, 0.5613, 0.8341], ["H", "4e", 0.4065, 0.5249, 0.6357], ["H", "4e", 0.4639, 0.041, 0.3071], ["Hg", "4e", 0.2334, 0.7143, 0.3467], ["C", "4e", 0.1859, 0.0761, 0.4084], ["C", "4e", 0.2517, 0.1289, 0.1377], ["C", "4e", 0.3778, 0.503, 0.7566], ["Br", "4e", 0.0428, 0.6666, 0.75], ["Br", "4e", 0.1809, 0.5435, 0.3293], ["Br", "4e", 0.4355, 0.7307, 0.0646]]}}, "values": {"formation_energy_eV_per_atom": -0.327, "energy_above_hull_meV_per_atom": 70, "cohesive_energy_eV_per_atom": 3.46, "band_gap_eV": 3.02, "gap_is_direct": false, "least_direct_gap_eV": 3.04, "density_g_per_cm3": 3.37, "volume_Å3_per_atom": 13.68, "magnetic_order": "none", "formation_energy_with_spin_orbit_eV_per_atom": -0.327, "band_gap_with_spin_orbit_eV": 2.97, "least_direct_gap_with_spin_orbit_eV": 2.97, "covalent_groups_of_non_metals_per_formula_unit": {"C3H10N": 1}, "dimensions_of_bonding": 0, "is_polar": false, "nearest_neighbours_Å": {"N–H": 1.03, "H–C": 1.09, "Hg–Br": 2.57}, "neighbours": {"N": "1 H at 1.03 Å and 3 C at 1.49 Å", "H1, H2, H4, H5, H6, H7, H8, H9 and H10": "1 C at 1.09 Å", "H3": "1 N at 1.03 Å, facing 1 Br at 2.81 Å (N–H···Br 129°)", "Hg": "5 Br (3 at 2.57 to 2.60 and 2 at 3.10 to 3.27 Å)", "C1, C2 and C3": "3 H at 1.09 Å and 1 N at 1.49 Å", "Br1 and Br3": "2 Hg (1 at 2.59 to 2.60 and 1 at 3.10 to 3.27 Å) (89 to 93° apart)", "Br2": "1 Hg at 2.57 Å"}, "lowest_mixture_of_other_formulas": [{"formula": "CH4", "space_group": "I-43m", "share_of_atoms": 0.417, "formation_energy_eV_per_atom": -0.258, "structure_is_from": "the Materials Project"}, {"formula": "NH4Br", "space_group": "P-43m", "share_of_atoms": 0.333, "formation_energy_eV_per_atom": -0.6, "structure_is_from": "the Materials Project"}, {"formula": "HgBr2", "space_group": "Cmc2_1", "share_of_atoms": 0.167, "formation_energy_eV_per_atom": -0.542, "structure_is_from": "the Materials Project"}, {"formula": "C", "share_of_atoms": 0.083}], "energy_above_that_mixture_meV_per_atom": 70}, "notes_on_the_results": {"notes": ["DFT reaches this structure both by itself and after a learned potential has taken the relaxation's first steps. No distortion of lower symmetry was looked for, except any that an order of spins or orbitals brings, so the crystal may be unstable against one.", "Through its 5 Br, Hg shares edges with 2 Hg. That count leaves out N and C.", "The strongest bonds, judged by their lengths, form separate C₃H₁₀N and HgBr₃ groups, and the shortest contact between those is H–H at 2.52 Å. That joins two of one kind of part, and not parts of different kinds. Between atoms other than H it is Hg–Br at 3.10 Å.", "The formation energy is relative to N₂ molecules, H₂ molecules, solid Hg, graphite and solid Br₂.", "The relaxed crystal is itself among the listed phases, one from the Materials Project, and the Materials Project or the COD lists a sample in its space group.", "No moments survive from a start with parallel spins.", "The band gap is indirect, from the zone-boundary point k = (0.5, 0, 0) to Γ. The least direct gap lies at Γ. Here k is in the reciprocal axes of the conventional cell."]}, "run_times": {"relaxation_and_ground_state": ["The learned potential PET-MAD, first guess at the structure, which DFT may not use (72 atoms): 30 s on 4 vCPUs (AMD EPYC).", "r²SCAN+rVV10 single point, 3 runs (72 atoms, 8 k-points): from 17 s to 20 s (spin-polarised) on 16 vCPUs (AMD EPYC), summing to 56 s.", "r²SCAN+rVV10 relaxation, 4 runs (72 atoms): from 12 s (8 k-points, 2 steps) to 49 s (8 k-points, 12 steps) on 16 vCPUs (AMD EPYC), summing to 1.9 min.", "r²SCAN+rVV10 single point with band energies, 2 runs (72 atoms, 12 k-points): 22 s (bands at 21 k-points) and 33 s (bands at 48 k-points) on 16 vCPUs (AMD EPYC).", "r²SCAN+rVV10+SOC single point with band energies (72 atoms, 8 k-points, bands at 13 k-points): 41 s on 16 vCPUs (AMD EPYC).", "Together these used 73 vCPU-minutes."]}}